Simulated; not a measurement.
{"formula": "YbSiTe3", "space_group": "R-3", "property": "magnetic ground state among collinear orders", "method": {"name": "r²SCAN+rVV10", "program": "dft", "known_error": "On compounds of Ce, Yb and the actinides in our tests, it told rightly whether a magnet has a net moment or is an antiferromagnet in 29 of 41, and gave moments to 30 of 43 that have no magnetic order. Its competing phases and elements may have used any of our builds. Put on one zero, their energies agreed within 0.13 meV per atom in nine of ten, but about one magnetic run in fifty ended in another state."}, "notes": ["The moments are spins alone, and a site's is that within a sphere whose radius is about 0.4 of its atom's shortest bond.", "The values with spin–orbit coupling rest on a further run, with no atom moved and the spins started along c. All the others leave it out.", "r²SCAN binds trivalent Yb too weakly, by about 0.6 eV for each Yb atom beyond its usual error, and divalent YbCl₂ by 0.4, in our tests against measurement. It also puts Yb's filled 4f levels too high, which narrows the gap of a compound of divalent Yb or closes it.", "r²SCAN+rVV10 can give a metal moments that are too large, or that the real one lacks, and can choose the wrong order."], "caution": "Some of these results are doubtful; see the notes after them.", "values": {"magnetic_order": "antiferromagnetic", "kind_of_order_is_decided_in_this_method": true, "net_moment_μB_per_formula_unit": 0.0, "site_moments_μB": {"Yb": [0.54, -0.54]}, "with_spin_orbit": {"sizes_of_spin_moments_μB": {"Yb": 0.46}}, "without_it_on_the_same_k_points": {"sizes_of_spin_moments_μB": {"Yb": 0.54}}, "list_of_orders_from_another_structure_or_filling": [{"order": "spins opposed in 2/3 of the Yb–Yb pairs at 4.20 Å and all at 7.00 Å", "energy_meV_per_magnetic_atom": -52}, {"order": "spins opposed in 2/3 of the Yb–Yb pairs at 4.20 Å and none at 7.00 Å", "energy_meV_per_magnetic_atom": -51}, {"order": "spins opposed in 1/3 of the Yb–Yb pairs at 4.20 Å and all at 7.00 Å", "energy_meV_per_magnetic_atom": -50}, {"order": "spins opposed in 1/3 of the Yb–Yb pairs at 4.20 Å and none at 7.00 Å", "energy_meV_per_magnetic_atom": -50}, {"order": "the ground state's order (spins opposed in all of the Yb–Yb pairs at 4.20 Å and all at 7.00 Å)", "energy_meV_per_magnetic_atom": -12.6}, {"order": "parallel spins", "energy_meV_per_magnetic_atom": 0}]}, "structure": {"cell": {"a": 7.285, "c": 20.925}, "sites": [["Yb", "6c", 0, 0, 0.1668], ["Si", "6c", 0, 0, 0.4449], ["Te", "18f", -0.0018, 0.3339, 0.7432]], "relaxed_in": "r²SCAN+rVV10", "starting_structure": "a guess, made by putting other elements into another crystal's structure, and relaxing or resizing it with learned potentials"}, "ground_state": {"method": "r²SCAN+rVV10", "program": "dft", "energy_above_hull_meV_per_atom": 55}, "notes_on_the_results": {"notes": ["By their coarse meshes of k-points, the list's energies can be several meV off.", "Spins are opposed in all of the Yb–Yb pairs at 4.21 Å. The spins form alternating (101) layers, 2.0 to 4.0 Å apart.", "This is the lowest state found from 13 collinear starts. The list's distances and energies, per Yb, are from rougher runs with fewer k-points, on the structure to which parallel spins first relaxed. With the two compared states relaxed and with the full k-points, this state lies 13.5 meV per Yb below parallel spins. The order that is lowest in the list ends 5.8 meV per Yb above this one. The list leaves out further states, from −11.0 up.", "Parallel spins gain 34 meV per Yb on leaving the crystal's symmetry, under which the electrons share a degenerate level's orbitals equally. That comes from filling some of those orbitals rather than others, together with the distortion, and mostly from the filling if the atoms hardly move. The comparison of the orders allows for it.", "Spin–orbit coupling, which the search of orders leaves out, splits an f shell's levels by itself, so the real crystal may gain nothing by distorting.", "The list is from before parallel spins gained 34 meV per Yb, so its differences hold much of that gain, and aren't couplings of the spins.", "With an open 4f shell on Yb, the crystal may really have a gap: in our tests r²SCAN left none in NaYbS₂, to which HSE06 gave 2.2 eV.", "Spin–orbit coupling takes the ground state's density of states at the Fermi level from 0.68 to 0.92 per eV per atom. So large a change may come from a sharp peak, and is then unreliable."]}}